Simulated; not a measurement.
{"material": "amorphous B₃₇Si₃₂Ca₃₁ oxide", "nominal_atomic_percent": {"B": 14.77, "Ca": 12.38, "O": 60.08, "Si": 12.77}, "how_its_cells_were_made": "The learned potential PET-MAD-S 1.6 cooled 6 melts of about 102 atoms (starting temperature 3300 to 4200 K) at 90 to 120 K/ps, with its pressure corrected to DFT's, to 45% of their starting temperature, and then to 300 K in a few ps. VASP, in r²SCAN+rVV10 without spin, then relaxed each glass's atoms and volume at 0 K. Springs kept the hot anions from pairing. So fast a quench leaves more disorder than a real glass has, and the composition may really crystallise or unmix.", "caution": "Some of these results are doubtful; see the notes after them.", "cell": "Number 2 of 6. One cell's values scatter about the glass's.", "atoms_in_the_cell": {"B": 16, "Ca": 13, "O": 63, "Si": 13}, "structure": {"method": "A learned potential's quench, last relaxed in r²SCAN+rVV10 by our DFT code.", "cubic_cell_side_angstrom": 10.966, "positions_angstrom": {"B": [[2.97, 1.7, 7.63], [3.13, 10.15, 2.19], [9.47, 3.12, 9.69], [6.1, 10.25, 10.68], [2.56, 5.69, 7.88], [6.9, 4.1, 6.38], [6.55, 10.37, 4.43], [2.26, 7.12, 6.01], [1.23, 0.9, 0.43], [4.34, 8.14, 6.79], [6.14, 5.44, 4.38], [8.27, 0.38, 3.0], [4.91, 8.33, 0.49], [8.79, 5.19, 7.5], [5.38, 8.41, 9.17], [3.62, 1.62, 3.09]], "Ca": [[6.24, 2.48, 9.53], [10.8, 5.7, 9.49], [3.36, 7.15, 2.96], [7.47, 7.95, 1.97], [8.83, 0.5, 0.1], [9.82, 7.15, 5.34], [4.14, 5.73, 10.43], [1.92, 8.21, 10.35], [1.34, 4.09, 4.78], [6.24, 1.94, 1.88], [1.6, 9.91, 6.34], [8.11, 9.93, 7.01], [9.23, 2.92, 4.92]], "O": [[7.8, 6.12, 0.13], [10.91, 2.6, 3.45], [3.76, 4.99, 8.03], [9.9, 5.9, 7.36], [8.01, 5.3, 8.68], [6.68, 2.94, 5.48], [2.32, 1.45, 10.8], [6.98, 0.39, 3.52], [0.06, 5.47, 1.7], [2.8, 0.61, 6.96], [2.0, 6.19, 8.98], [3.88, 2.19, 1.79], [4.23, 3.43, 10.51], [6.45, 5.32, 5.69], [2.97, 7.98, 6.91], [9.63, 10.02, 9.15], [8.59, 4.69, 2.21], [4.1, 3.66, 5.75], [10.69, 7.79, 10.37], [1.98, 2.62, 8.04], [10.28, 9.36, 5.75], [1.9, 3.79, 0.82], [10.26, 5.1, 4.29], [6.22, 9.57, 9.49], [6.46, 0.57, 10.86], [6.4, 10.47, 5.72], [5.01, 7.26, 1.27], [1.81, 7.58, 4.87], [6.88, 3.6, 0.47], [5.58, 9.51, 0.8], [9.16, 10.34, 3.37], [5.98, 7.0, 9.38], [10.62, 3.33, 8.92], [2.38, 6.39, 0.82], [6.4, 9.11, 3.79], [7.68, 7.92, 5.88], [10.96, 0.89, 7.93], [9.27, 7.12, 3.02], [8.41, 7.83, 9.1], [9.41, 4.09, 10.7], [4.86, 7.85, 5.55], [4.8, 1.89, 3.88], [8.5, 1.33, 2.09], [6.08, 3.91, 7.59], [4.27, 8.31, 10.18], [8.58, 2.15, 9.51], [0.58, 0.12, 4.29], [8.57, 9.22, 0.42], [1.04, 0.78, 1.77], [2.69, 9.14, 1.6], [9.15, 0.73, 5.58], [2.41, 1.96, 3.71], [0.06, 3.03, 6.29], [2.36, 5.16, 3.09], [0.25, 0.35, 10.58], [2.07, 5.84, 6.56], [5.58, 4.4, 3.65], [1.29, 9.66, 8.68], [5.08, 8.54, 7.81], [6.27, 6.68, 3.82], [8.31, 4.23, 6.63], [3.68, 0.07, 2.91], [4.26, 2.24, 7.96]], "Si": [[4.49, 3.72, 7.34], [1.66, 5.19, 1.64], [10.01, 10.63, 4.78], [7.51, 6.57, 9.53], [0.92, 1.4, 3.29], [9.38, 8.66, 10.13], [0.39, 2.46, 7.71], [0.17, 10.7, 9.03], [9.83, 5.63, 2.83], [3.12, 2.76, 0.46], [5.26, 3.15, 4.7], [6.4, 7.94, 4.96], [8.12, 4.55, 0.67]]}}, "density": {"method": "The volume that VASP's r²SCAN+rVV10 gave after the learned potential's quench.", "known_error": "It was 4% from the measured density (root mean square) in 45 oxide glasses and dense films.", "g_per_cm3": 2.6}, "thermal_conductivity": {"method": "Calculated by the harmonic theory of Allen and Feldman, in r²SCAN+rVV10 without spin, by our plane-wave PAW DFT code. That relaxed the cell's atoms again at its volume, to 0.003 eV/Å, and found its force constants by perturbation theory, at 500 eV and Γ. They were interpolated to 4×4×4 wavevectors, with the long-ranged forces of the Born charges. A mode's diffusivity sums its couplings to the others by the heat flux, and we gave that sum's delta function a Gaussian's standard deviation of 1.4 meV, which is four spacings of the lower half of the modes. The modes have Bose–Einstein statistics, and the structure is frozen at every temperature. Anharmonicity, the long free paths of sound waves, any electrons' heat and a film's interfaces are left out.", "known_error": "It usually reads low, and it failed its check on films. For about 55 bulk oxide glasses at room temperature, it gave a median 0.8 of the measured value, and 0.65 to 1.1 for eight in ten. About a quarter of those were measured as diffusivities, which we multiplied by our own heat capacities. For 19 oxide and nitride films the median was 0.8 too, but that range was 0.5 to 1.6, and it predicted the changes between one laboratory's films no better than assuming none. In–Zn and In–Ga–Zn oxides read 0.45 to 0.75, and no oxide of Hf or Zr could be checked. Other temperatures are nearly unchecked, and the cold values can be much lower still, as Si₃N₄'s was at 100 K.", "at_300_k_w_per_m_k": 0.667, "along_x_y_and_z_at_300_k_w_per_m_k": [0.667, 0.702, 0.633], "by_temperature_w_per_m_k": {"100 K": 0.388, "150 K": 0.505, "200 K": 0.579, "250 K": 0.63, "300 K": 0.667, "400 K": 0.719, "500 K": 0.752, "600 K": 0.774}}, "dielectric_response": {"method": "Perturbation theory in r²SCAN+rVV10 by our DFT code, on a shifted 2×2×2 mesh, with the ions' part from the harmonic modes at Γ. One soft mode can dominate that part in a cell.", "known_error": "These weren't themselves checked against measurements. In 356 oxide cells both constants were a median 2% above those of a method in VASP, whose static constant erred by about 25% against measured oxides. That one was 1.6 to 1.8 times too high for five of nine films with much La or Zr, and only 0.4 to 0.6 of the four highest measured constants, those of Nb₂O₅, SrTa₂O₆, LaLuO₃ and a bismuth borate.", "electronic_dielectric_constant": 2.55, "static_dielectric_constant": 6.84, "mean_born_charges_e": {"B": 2.15, "Ca": 2.38, "O": -1.67, "Si": 3.08}}, "notes_on_the_results": {"caution": ["In this cell, as last relaxed in r²SCAN+rVV10 by our DFT code, boron has only two neighbours within 2 Å at 1 of 16 sites. The learned potential's fast quench often leaves such atoms, which a real glass needn't have. In r²SCAN+rVV10, cells with them typically have a harmonic mode at 1,800 to 2,100 cm⁻¹, which cells without them lack."]}, "run_times": ["r²SCAN+rVV10 relaxation, perturbation theory with a field and Allen–Feldman sums in our DFT code (105 atoms): 530 s on 16 vCPUs (AMD EPYC)."]}